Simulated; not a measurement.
{"series": "The ions of MMe3(NiPr2), in the gas", "what_changes": "the central atom, M", "about": "These values are gathered from the members' own records, and the series may have further members that aren't given here. A pair of members is compared in the methods that have both. The methods disagree on it if two put it in opposite orders, each by more than any stated margin, and it's otherwise too close to tell if one is within that margin. Signs are counted likewise. A percentage is null where the mean size is within the margin. Agreement between methods doesn't show that they're right.", "quantities": [{"quantity": "the vertical ionisation energy, in eV", "methods_and_checks": ["Single points in PySCF, in a triple-zeta basis with diffuse functions (quadruple zeta for CCSD(T)), on ωB97X-D3(BJ) structures, with a shared spin–orbit shift and, unless the value is vertical, zero-point energy. A member may never have been made. The check that follows covers only the members that are marked as within it. On 58 measured vertical ionisation energies of main-group molecules (all closed-shell, and mostly halides, hydrides and organics), ωB97M-V is off by a mean of 0.14 eV (1.3%), which passes the limit of 3% that was set beforehand, as do its trends."], "members": [{"member": "SiMe3(NiPr2)", "ωB97M-V": 7.67, "PBE0-D3(BJ)": 7.42, "r²SCAN-D4": 7.31, "B2GP-PLYP-D3(BJ)": 7.63}, {"member": "GeMe3(NiPr2)", "ωB97M-V": 7.38, "PBE0-D3(BJ)": 7.15, "r²SCAN-D4": 7.04, "B2GP-PLYP-D3(BJ)": 7.34}, {"member": "SnMe3(NiPr2)", "ωB97M-V": 7.21, "PBE0-D3(BJ)": 6.99, "r²SCAN-D4": 6.89, "B2GP-PLYP-D3(BJ)": 7.17}], "agreement": {"margin": 0.05, "all methods": {"on_each_member's_sign": {"agree": 3, "disagree": 0}, "on_each_pair's_order": {"agree": 3, "disagree": 0}}, "PBE0-D3(BJ) against ωB97M-V": {"on_each_member's_sign": {"agree": 3, "disagree": 0}, "on_each_pair's_order": {"agree": 3, "disagree": 0}, "mean_difference": -0.233, "mean_absolute_difference_as_percent_of_the_mean_size": 3.1, "mean_absolute_difference_in_changes_between_members_as_percent_of_their_mean_size": 6.5}, "r²SCAN-D4 against ωB97M-V": {"on_each_member's_sign": {"agree": 3, "disagree": 0}, "on_each_pair's_order": {"agree": 3, "disagree": 0}, "mean_difference": -0.34, "mean_absolute_difference_as_percent_of_the_mean_size": 4.6, "mean_absolute_difference_in_changes_between_members_as_percent_of_their_mean_size": 8.7}, "B2GP-PLYP-D3(BJ) against ωB97M-V": {"on_each_member's_sign": {"agree": 3, "disagree": 0}, "on_each_pair's_order": {"agree": 3, "disagree": 0}, "mean_difference": -0.04, "mean_absolute_difference_as_percent_of_the_mean_size": 0.5, "mean_absolute_difference_in_changes_between_members_as_percent_of_their_mean_size": 0.0}}}, {"quantity": "the adiabatic ionisation energy, in eV", "methods_and_checks": ["Single points in PySCF, in a triple-zeta basis with diffuse functions (quadruple zeta for CCSD(T)), on ωB97X-D3(BJ) structures, with a shared spin–orbit shift and, unless the value is vertical, zero-point energy. A member may never have been made. Each ion has the lowest form that any start reached. Other isomers weren't searched for, and may lie lower. The check that follows covers only the members that are marked as within it. On 34 measured adiabatic ionisation energies of main-group molecules (mostly small hydrides, halides and alkyls, and none of Ga, In, Sn or Zn), ωB97M-V is off by a mean of 0.16 eV (1.6%), which passes the limit of 3% that was set beforehand, as do its trends."], "members": [{"member": "SiMe3(NiPr2)", "ωB97M-V": 7.25, "PBE0-D3(BJ)": 7.05, "r²SCAN-D4": 6.95, "B2GP-PLYP-D3(BJ)": 7.22}, {"member": "GeMe3(NiPr2)", "ωB97M-V": 6.96, "PBE0-D3(BJ)": 6.76, "r²SCAN-D4": 6.67, "B2GP-PLYP-D3(BJ)": 6.92}, {"member": "SnMe3(NiPr2)", "ωB97M-V": 6.77, "PBE0-D3(BJ)": 6.57, "r²SCAN-D4": 6.49, "B2GP-PLYP-D3(BJ)": 6.73}], "agreement": {"margin": 0.05, "all methods": {"on_each_member's_sign": {"agree": 3, "disagree": 0}, "on_each_pair's_order": {"agree": 3, "disagree": 0}}, "PBE0-D3(BJ) against ωB97M-V": {"on_each_member's_sign": {"agree": 3, "disagree": 0}, "on_each_pair's_order": {"agree": 3, "disagree": 0}, "mean_difference": -0.2, "mean_absolute_difference_as_percent_of_the_mean_size": 2.9, "mean_absolute_difference_in_changes_between_members_as_percent_of_their_mean_size": 0.0}, "r²SCAN-D4 against ωB97M-V": {"on_each_member's_sign": {"agree": 3, "disagree": 0}, "on_each_pair's_order": {"agree": 3, "disagree": 0}, "mean_difference": -0.29, "mean_absolute_difference_as_percent_of_the_mean_size": 4.1, "mean_absolute_difference_in_changes_between_members_as_percent_of_their_mean_size": 4.2}, "B2GP-PLYP-D3(BJ) against ωB97M-V": {"on_each_member's_sign": {"agree": 3, "disagree": 0}, "on_each_pair's_order": {"agree": 3, "disagree": 0}, "mean_difference": -0.0367, "mean_absolute_difference_as_percent_of_the_mean_size": 0.5, "mean_absolute_difference_in_changes_between_members_as_percent_of_their_mean_size": 2.1}}}, {"quantity": "the peak of the total cross section for ionisation by electrons, in Å²", "methods_and_checks": ["The binary-encounter-Bethe (BEB) model, on PySCF's Hartree–Fock orbitals with its threshold moved to DFT's ionisation energy, or on G₀W₀'s levels from ωB97X-D3(BJ). Both have core potentials beyond Ne. On 13 measured peak cross sections of main-group molecules (etchants, CO2 and halides of Si, Ga, Ge and Sn), BEB on Hartree–Fock's levels is off by a mean of 1.54 Å² (20.6%), and it misses the limits that were set beforehand (20% in values, 50% in their differences, and 85% of those with the right sign). On those 13, BEB on G₀W₀'s levels is off by 22.7%, and misses the limits too. On 7 more (alcohols, oxides of nitrogen and C2H2), which are too few to judge, the two are off by 12.5% and 20.6%, or 16.1% and 19.5% with a rough value for SiMe4."], "members": [{"member": "SiMe3(NiPr2)", "BEB on Hartree–Fock's levels": 29.8, "BEB on G₀W₀'s levels": 33.6}, {"member": "GeMe3(NiPr2)", "BEB on Hartree–Fock's levels": 30.3, "BEB on G₀W₀'s levels": 34.0}, {"member": "SnMe3(NiPr2)", "BEB on Hartree–Fock's levels": 31.0, "BEB on G₀W₀'s levels": 34.8}], "agreement": {"BEB on G₀W₀'s levels against BEB on Hartree–Fock's levels": {"on_each_member's_sign": {"agree": 3, "disagree": 0}, "on_each_pair's_order": {"agree": 3, "disagree": 0}, "mean_difference": 3.77, "mean_absolute_difference_as_percent_of_the_mean_size": 12.4, "mean_absolute_difference_in_changes_between_members_as_percent_of_their_mean_size": 8.3}}}, {"quantity": "the mean static electronic polarisability, in Å³", "methods_and_checks": ["ωB97M-V without its VV10 term, in PySCF, with all electrons in x2c-TZVPPall and diffuse functions. The polarisability is the electronic part alone, from the dipole in small static fields. The check that follows covers only the members that are marked as within it. On 16 measured polarisabilities (of hydrides, halides, three metallocenes and OsO4), ωB97M-V is off by a mean of 0.31 Å³ (3.6%), which passes the limit of 6% that was set beforehand, as do its trends."], "members": [{"member": "SiMe3(NiPr2)", "ωB97M-V": 21.5}, {"member": "GeMe3(NiPr2)", "ωB97M-V": 22.3}, {"member": "SnMe3(NiPr2)", "ωB97M-V": 23.7}]}]}